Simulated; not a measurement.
{"formula": "C18H26N6O10", "space_group": "P-1", "property": "effective masses", "method": {"name": "r²SCAN+rVV10 without spin–orbit coupling or phonons, as the bare bands' conductivity masses, averaged over each edge's carriers at 300 K", "program": "The DFT code and BoltzTraP2 26.3.1"}, "notes": ["A carrier's mass is the harmonic mean over directions.", "The distance to the next band is the least at one k-point, among the states within 0.1 eV of the edge.", "Values are capped at 50 mₑ. A heavier mass is only rough, and the interpolation's noise can make it far too light.", "Coordinates of k are in the reciprocal axes of the conventional cell.", "The remaining notes are on the crystal's structure and ground state.", "In a crystal of molecules, the gap in r²SCAN+rVV10 was typically 35 to 45% narrower than by G₀W₀ in our tests."], "caution": "Some of these results are doubtful; see the notes after them.", "values": {"electron_mass_mₑ": 3.5, "electron_masses_by_direction_mₑ": {"at 2° from b": 1.9, "at 4° from the normal to the bc plane": 3.2, "normal to the ab plane": "over 50"}, "electron_density_of_states_mass_mₑ": 4.1, "effective_density_of_conduction_states_at_300_K_per_cm3": 2.1e+20, "conduction_bottom_at": "zone-boundary point k = (0, 0.5, 0)", "distance_to_the_next_conduction_band_eV": 0.66, "hole_mass_mₑ": 9.5, "hole_masses_by_direction_mₑ": {"at 10° from a": 6.7, "at 5° from [011]": 9.5, "at 27° from [01−1]": 16}, "hole_density_of_states_mass_mₑ": 9.3, "effective_density_of_valence_states_at_300_K_per_cm3": 7.1e+20, "valence_top_at": "near k = (−0.36, 0.39, 0.25)", "distance_to_the_next_valence_band_eV": 0.0}, "structure": {"cell": {"a": 6.989, "b": 6.97, "c": 10.394, "alpha": 97.76, "beta": 93.05, "gamma": 97.36}, "sites": [["C", "2i", 0.0432, 0.3955, 0.1045], ["C", "2i", 0.1209, 0.9526, 0.2752], ["C", "2i", 0.1488, 0.5296, 0.912], ["C", "2i", 0.2551, 0.6325, 0.5313], ["C", "2i", 0.2789, 0.086, 0.3553], ["C", "2i", 0.3108, 0.2665, 0.9958], ["C", "2i", 0.3988, 0.1943, 0.8719], ["C", "2i", 0.4519, 0.7359, 0.5553], ["C", "2i", 0.4577, 0.1713, 0.3252], ["H", "2i", 0.0228, 0.2611, 0.1478], ["H", "2i", 0.0248, 0.2396, 0.917], ["H", "2i", 0.0698, 0.4833, 0.403], ["H", "2i", 0.1499, 0.5022, 0.1659], ["H", "2i", 0.157, 0.1028, 0.5422], ["H", "2i", 0.2044, 0.4942, 0.8174], ["H", "2i", 0.2539, 0.6376, 0.9738], ["H", "2i", 0.2728, 0.1433, 0.0487], ["H", "2i", 0.2886, 0.1024, 0.8036], ["H", "2i", 0.4097, 0.3788, 0.0586], ["H", "2i", 0.4792, 0.3134, 0.7187], ["H", "2i", 0.5068, 0.1029, 0.9002], ["H", "2i", 0.484, 0.8334, 0.7684], ["O", "2i", 0.0151, 0.1257, 0.668], ["O", "2i", 0.1379, 0.9251, 0.1535], ["O", "2i", 0.1434, 0.63, 0.6196], ["O", "2i", 0.2091, 0.5478, 0.4115], ["O", "2i", 0.4907, 0.3506, 0.8138], ["N", "2i", 0.1263, 0.3502, 0.9762], ["N", "2i", 0.2716, 0.1332, 0.4857], ["N", "2i", 0.4316, 0.241, 0.542]], "relaxed_in": "r²SCAN+rVV10", "starting_structure": "a measured one from the Crystallography Open Database"}, "ground_state": {"method": "r²SCAN+rVV10", "program": "dft", "energy_above_hull_meV_per_atom": 198, "magnetic_order": "none"}, "notes_on_the_results": {"notes": ["Electrons, whose edge lies at the zone-boundary point k = (0, 0.5, 0): 1.85 mₑ at 2° from b, 3.25 at 4° from the normal to the bc plane and 460 normal to the ab plane, with a harmonic mean of 3.52. Their density-of-states mass, with all bands and valleys, is 4.11 mₑ. At the edge's own wavevector, the next band lies 0.88 eV higher. Among the states within 0.1 eV of the edge, that vertical distance falls to about 0.66 eV.", "HSE06 puts the valence top at zone-boundary point k = (0.5, −0.5, 0), so the holes' masses may differ from these."], "on_the_method": {"known_error": "We have no test on crystals of molecules or on bands as narrow as its electrons' and holes', whose masses depend strongly on the functional, and whose real carriers often hop as small polarons."}}, "run_times": {"this_property": ["r²SCAN+rVV10 single point with band energies, 6 runs (60 atoms, 24 k-points): from 8 s (bands at 1 k-point) to 46 s (bands at 320 k-points) on 16 vCPUs, summing to 2.7 min.", "BoltzTraP2, band interpolation and Boltzmann transport (60 atoms, 10 bands, 322 irreducible k-points): 6 s on 4 vCPUs (Intel Xeon).", "Together these used 44 vCPU-minutes."]}}